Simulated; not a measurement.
{"formula": "K2NaUTe4", "space_group": "P2/m", "property": "magnetic ordering temperature, exchange couplings and magnons", "method": {"name": "r²SCAN+rVV10 fit to collinear orders' energies, with a classical Monte Carlo", "program": "The DFT code and UppASD 6.0.2", "known_error": "Our tests had too few crystals with such spins to give its error."}, "notes": ["The couplings are from the energies of collinear orders, with the relaxed crystal held. 16 runs were made, in cells of up to 32 atoms. The k-meshes have 24 to 48 points.", "The Curie–Weiss temperature is much rougher than an ordering temperature, and can have the wrong sign where couplings compete.", "With the same couplings, quantum spins S would have mean-field and Curie–Weiss temperatures (S + 1)/S times as large as these classical ones.", "The remaining notes are on the crystal's structure and ground state.", "A partly filled 5f shell has several states in r²SCAN, and a calculation can end in one that is up to 0.1 eV per atom above the lowest, with another gap and another ranking of the magnetic orders.", "The ground state's moments on uranium are the spins alone, without the orbital moments that spin–orbit coupling brings. The real moments on uranium, and their order, may be quite different, or they may vanish.", "r²SCAN+rVV10 can choose the wrong magnetic order, or give one to a crystal that really has none."], "caution": "Some of these results are doubtful; see the notes after them.", "values": {"neel_temperature_K": null}, "structure": {"cell": {"a": 7.835, "b": 4.571, "c": 8.368, "beta": 107.71}, "sites": [["K", "1a", 0, 0, 0], ["K", "1e", 0.5, 0.5, 0], ["Na", "1f", 0, 0.5, 0.5], ["U", "1g", 0.5, 0, 0.5], ["Te", "2m", 0.2615, 0, 0.7098], ["Te", "2n", 0.2791, 0.5, 0.2932]], "relaxed_in": "r²SCAN+rVV10", "starting_structure": "a calculated one from the Alexandria database"}, "ground_state": {"method": "r²SCAN+rVV10", "program": "dft", "energy_above_hull_meV_per_atom": 46, "magnetic_order": "antiferromagnetic"}, "notes_on_the_results": {"notes": ["Those differ slightly, which adds to the error of any difference between the runs, and can by itself fail a check.", "Because of the f moments of U, none of the figures below is given as a value.", "They are fitted to E = −Σ J e·e over pairs of unit vectors, so a positive J favours parallel spins. There are 5 couplings, out to 9.1 Å, which take in those of longer bonds. Of the couplings, 2 are too small to tell from none, and taken as none. The fit misses the energies by 0.76 meV per spin, where those energies span 26 meV per spin. So large a misfit could hide weak couplings that matter, so the results are rough. The spins are U 1.0 μB, as their shares of the net moment when all are parallel. Spin–orbit coupling is left out, and the functional describes the f moments of U badly, so what follows may be far from the truth.", "The chief couplings in meV, each with the first atom's number of such neighbours and how their spins lie: U–U −9.0 (2 at 4.57 Å, opposed), −1.7 (4 at 9.07 Å, opposed), −1.9 (2 at 9.14 Å, parallel).", "All of one atom's couplings add up to: U +20.8 meV. In such a sum each counts as positive where it favours this order. In the model, parallel spins lie 25 meV per spin above this order, with the structure held.", "In the model this order is stable against every small turn, so no spiral, canting or other order lies lower.", "In a classical Monte Carlo (UppASD) it orders at 28 K, against 81 K in mean field. In one direction its order has next to no stiffness, since its layers or chains are hardly coupled or since couplings cancel, and a lone layer or chain of such spins never quite orders. So the Monte Carlo's figure is only an estimate: the temperature at which the order spreads across the finite sample that was simulated, or across one of its layers. Whether and where the real crystal orders would depend on its anisotropy and on quantum fluctuations, which are left out. The Curie–Weiss temperature is −111 K for these classical spins.", "Magnons, by UppASD's linear spin-wave theory without anisotropy: their band is 44 meV wide, and long waves travel at 30 km/s in the fastest direction. The long waves' speed in the slowest direction couldn't be settled.", "The remaining notes are on the crystal's structure and ground state.", "In r²SCAN+rVV10, a gap as narrow as this crystal's is often half the real one, or less."]}, "run_times": {"this_property": ["r²SCAN+rVV10 single point, 14 runs (spin-polarised): from 16 s (16 atoms, 36 k-points) to 54 s (32 atoms, 24 k-points) on 16 vCPUs (Intel Xeon), summing to 6.7 min.", "r²SCAN+rVV10 single point, 2 runs (16 atoms, 40 k-points, spin-polarised): 65 s to 2.5 min each on 16 vCPUs (Intel Xeon).", "UppASD, classical Heisenberg Monte Carlo temperature scan with the model's ground state and spin waves (2 spins and 8 couplings per cell, supercells of some thousands of spins): 25 s on 16 vCPUs (AMD EPYC).", "Together these used 2.9 vCPU-hours."]}}